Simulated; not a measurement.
{"formula": "Sc3Rh4Cu", "space_group": "R-3m", "property": "Bader charges", "method": {"name": "r²SCAN, with Bader's analysis of the density", "program": "our DFT code", "known_error": "In our tests on over 100 crystals, our DFT code's and VASP's mean charges of an element differed by 0.01 e in the median, and by about 0.3 e at most, in perchlorates, where our DFT code's match a calculation with all the electrons."}, "notes": ["Sites are numbered by element in the order of the structure's list, and are given only where an element's atoms differ by 0.05 e or more.", "A Bader charge is not an oxidation state: in a salt it's usually smaller, and in an alloy it also counts how the atoms share the space.", "Our own script averages the atoms' charges, and gives any maximum of the density on a bond between two like atoms of a non-metal or metalloid to those atoms.", "Electrons between the atoms, as in an electride, count as an atom's unless the density has a maximum there."], "structure": {"cell": {"a": 4.437, "c": 21.723}, "sites": [["Sc", "3a", 0, 0, 0], ["Sc", "6c", 0, 0, 0.2427], ["Rh", "6c", 0, 0, 0.1231], ["Rh", "6c", 0, 0, 0.3758], ["Cu", "3b", 0, 0, 0.5]], "relaxed_in": "r²SCAN", "starting_structure": "a calculated one from the Alexandria database"}, "values": {"mean_charges_e": {"Sc": 1.57, "Rh": -1.16, "Cu": -0.05}, "charges_of_unlike_sites_e": {"Rh1": -1.07, "Rh2": -1.25}, "mean_basin_volumes_Å3": {"Sc": 9.7, "Rh": 20.4, "Cu": 12.9}}, "ground_state": {"method": "r²SCAN", "program": "our DFT code", "energy_above_hull_meV_per_atom": 0, "magnetic_order": "none"}, "run_times": {"this_property": ["Our DFT code, r²SCAN single point with Bader charges (8 atoms, 864 k-points): 22 s on 4 vCPUs (AMD EPYC)."]}}